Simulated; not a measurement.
{"formula": "Rb2LiBP2", "space_group": "C2/m", "property": "electric field gradients and quadrupole couplings", "method": {"name": "r²SCAN+rVV10", "program": "dft", "known_error": "In our tests on 74 crystals, 83 quadrupole couplings of various elements lay typically 10% from the measured ones, and within 25% four times in five, though small ones can be far off."}, "notes": ["The gradients are for atoms at rest. Vzz is the tensor's principal value of largest size. A coupling is the size of eQVzz/h, for the isotope's tabulated quadrupole moment Q (Stone, IAEA, INDC(NDS)-0833, 2021). A site's number counts its element's sites in the structure's order.", "The remaining notes are on the crystal's structure and ground state.", "The gap in r²SCAN+rVV10 is typically 20 to 30% too narrow, by our tests."], "caution": "Some of these results are doubtful; see the notes after them.", "structure": {"cell": {"a": 12.043, "b": 5.008, "c": 11.839, "beta": 117.98}, "sites": [["Rb", "4i", 0.0854, 0, 0.3965], ["Rb", "4i", 0.3358, 0, 0.8243], ["Li", "4i", 0.3327, 0, 0.1218], ["B", "2a", 0, 0, 0], ["B", "2d", 0, 0.5, 0.5], ["P", "4i", 0.1009, 0, 0.9288], ["P", "4i", 0.3571, 0, 0.3556]], "relaxed_in": "r²SCAN+rVV10", "starting_structure": "a calculated one, made by putting other elements into a structure from the Materials Project or the Crystallography Open Database and relaxing it with the learned potential PET-OMat"}, "values": {"sites": {"Rb1": {"Vzz_1e21_V_per_m2": -1.26, "asymmetry": 0.97, "isotope": "87Rb", "quadrupole_coupling_size_MHz": 4.07, "highest_NQR_line_MHz": 2.33}, "Rb2": {"Vzz_1e21_V_per_m2": 5.43, "asymmetry": 0.26, "isotope": "87Rb", "quadrupole_coupling_size_MHz": 17.5, "highest_NQR_line_MHz": 8.86}, "Li": {"Vzz_1e21_V_per_m2": 0.091, "asymmetry": 0.92, "isotope": "7Li", "quadrupole_coupling_size_MHz": 0.088, "highest_NQR_line_MHz": 0.05}, "B1": {"Vzz_1e21_V_per_m2": -3.03, "asymmetry": 0.06, "Vzz_axis": "towards a neighbouring P", "isotope": "11B", "quadrupole_coupling_size_MHz": 2.98, "highest_NQR_line_MHz": 1.49}, "B2": {"Vzz_1e21_V_per_m2": -2.9, "asymmetry": 0.14, "Vzz_axis": "towards a neighbouring P", "isotope": "11B", "quadrupole_coupling_size_MHz": 2.85, "highest_NQR_line_MHz": 1.43}, "P1": {"Vzz_1e21_V_per_m2": 1.52, "asymmetry": 0.61}, "P2": {"Vzz_1e21_V_per_m2": -1.4, "asymmetry": 0.95}}}, "ground_state": {"method": "r²SCAN+rVV10", "program": "dft", "energy_above_hull_meV_per_atom": 42, "magnetic_order": "none"}, "notes_on_the_results": {"notes": ["By Löwdin's projections, B1's p orbital along the axis of Vzz holds 1.00 electrons, and the two across it 0.77 each on average; B2's p orbital along the axis of Vzz holds 1.00 electrons, and the two across it 0.79 each on average. These counts move charge from anions to cations, so they compare only between sites with like neighbours, and to about 0.03 electron. In our tests such counts followed large changes of a gradient, but not always those of about 10%.", "Where the asymmetry is near 1, Vzz's sign and axis say little."]}, "run_times": {"this_property": ["r²SCAN+rVV10 single point with electric field gradients (12 atoms, 128 k-points): 19 s on 16 vCPUs (Intel Xeon).", "r²SCAN+rVV10 single point (12 atoms, 128 k-points): 18 s on 16 vCPUs (Intel Xeon).", "Together these used 9.9 vCPU-minutes."]}}